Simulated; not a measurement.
{"formula": "Rb2SnAs2", "space_group": "Ibam", "property": "relaxed structure and formation energy", "method": {"name": "r²SCAN+rVV10", "program": "dft", "known_error": "On compounds with a large volume per atom in our tests, it missed measured formation enthalpies by 0.06 eV per atom and volumes by 1.7% on average. Its competing phases and elements may have used one too. Put on one zero, their energies agreed within 0.13 meV per atom in nine of ten, but about one magnetic run in fifty ended in another state."}, "notes": ["A learned potential took the relaxation's first steps, and DFT finished it. No distortion of lower symmetry was looked for, except any that an order of spins or orbitals brings, so the crystal may be unstable against one.", "The values with spin–orbit coupling rest on a further run, with no atom moved. All the others leave it out.", "The hull is built from a list of measured and predicted phases of these elements, in the same method. Most of those were relaxed by a learned potential and then loosely by DFT, which in a few left the potential's cell as it was.", "The formation energy is relative to bcc Rb, grey Sn and grey As.", "Our list of phases has no other structure of this formula, so none was compared.", "The gap in r²SCAN+rVV10 is typically 20 to 30% too narrow, by our tests."], "values": {"formation_energy_eV_per_atom": -0.546, "energy_above_hull_meV_per_atom": 0, "cohesive_energy_eV_per_atom": 2.8, "band_gap_eV": 1.21, "gap_is_direct": false, "least_direct_gap_eV": 1.49, "density_g_per_cm3": 4.07, "volume_Å3_per_atom": 35.9, "magnetic_order": "none", "formation_energy_with_spin_orbit_eV_per_atom": -0.545, "band_gap_with_spin_orbit_eV": 1.22, "least_direct_gap_with_spin_orbit_eV": 1.48, "dimensions_of_bonding": 3, "is_polar": false, "nearest_neighbours_Å": {"Sn–As": 2.63, "Rb–As": 3.52}, "neighbours": {"Rb": "6 As at 3.52 to 3.92 Å and 2 Sn at 3.67 Å [RbAs₆ octahedron, uneven bonds, angles 63 to 107°]", "Sn": "4 As at 2.63 Å [SnAs₄ tetrahedron, angles 98 to 118°]", "As": "2 Sn at 2.63 Å (82° apart) and 6 Rb at 3.52 to 3.92 Å"}, "shortest_distances_of_other_pairs_Å": {"Sn–Sn": 3.45}, "lowest_mixture_of_other_formulas": [{"formula": "Rb6Sn3As5", "space_group": "Pmmn", "share_of_atoms": 0.56, "formation_energy_eV_per_atom": -0.561, "structure_is_by_analogy": true}, {"formula": "RbSnAs", "space_group": "P6_3mc", "share_of_atoms": 0.24, "formation_energy_eV_per_atom": -0.49, "structure_is_by_analogy": true}, {"formula": "Rb2As3", "space_group": "Fmmm", "share_of_atoms": 0.2, "formation_energy_eV_per_atom": -0.538, "structure_is_from": "the Materials Project"}], "energy_above_that_mixture_meV_per_atom": -7}, "measured": ["Measured at an unlisted temperature: a = 7.454 Å, b = 13.974 Å and c = 6.942 Å (Eisenmann and Klein, Journal of the Less Common Metals, 1991; COD 1008521). The relaxed volume is 0.7% smaller. In the measured cell, the relaxed fractional coordinates put every atom within 0.03 Å of its measured place.", "Measured: volume 36.15 Å³/atom (diffraction)."], "structure": {"cell": {"a": 7.422, "b": 14.014, "c": 6.904}, "sites": [["Rb", "8j", 0.1599, 0.3548, 0], ["Sn", "4a", 0, 0, 0.25], ["As", "8j", 0.1826, 0.104, 0]], "relaxed_in": "r²SCAN+rVV10", "before_relaxation": {"source": "a measured one from the Crystallography Open Database", "space_group": "Ibam", "cell": {"a": 7.454, "b": 13.974, "c": 6.942}, "sites": [["Rb", "8j", 0.1583, 0.3542, 0], ["Sn", "4a", 0, 0, 0.25], ["As", "8j", 0.1811, 0.1027, 0]]}}, "notes_on_the_results": {"notes": ["Through its 4 As, Sn shares edges with 2 Sn. That count leaves out Rb.", "The relaxed crystal is itself among the listed phases, one from the Materials Project, and the Materials Project or the COD lists a sample in its space group.", "No moments survive from a start with parallel spins.", "The band gap is indirect, from the zone-boundary point k = (0, 1, 0) to Γ. The least direct gap lies at Γ. Here k is in the reciprocal axes of the conventional cell."]}, "run_times": {"relaxation_and_ground_state": ["r²SCAN+rVV10 single point, 2 runs (10 atoms): 8 s (16 k-points) and 16 s (32 k-points, spin-polarised) on 4 vCPUs (AMD EPYC).", "r²SCAN+rVV10 relaxation (10 atoms, 32 k-points, 6 steps): 26 s on 4 vCPUs (AMD EPYC).", "r²SCAN+rVV10 relaxation (10 atoms, 135 k-points, 2 steps): 10 s on 16 vCPUs (AMD EPYC).", "r²SCAN+rVV10 single point with band energies (10 atoms, 32 k-points, bands at 61 k-points): 9 s on 16 vCPUs (AMD EPYC).", "r²SCAN+rVV10 single point with band energies, 2 runs (10 atoms, 32 k-points): 12 s (bands at 16 k-points) and 13 s (bands at 11 k-points) on 4 vCPUs (AMD EPYC).", "r²SCAN+rVV10+SOC single point with band energies (10 atoms, 16 k-points, bands at 11 k-points): 10 s on 16 vCPUs (AMD EPYC).", "Together these used 13 vCPU-minutes."]}}